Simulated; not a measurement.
{"material": "amorphous Ga₂₆Ge₂₀Se₅₄", "nominal_atomic_percent": {"Ga": 26.0, "Ge": 20.0, "Se": 54.0}, "how_its_cells_were_made": "A learned potential (a NEP) cooled 6 melts of about 100 atoms (starting temperature 1200 K) at 0.7 K/ps, under 0.3 GPa, and another, PET-MAD, annealed them. VASP, in r²SCAN+rVV10 without spin, then relaxed each glass's atoms and volume at 0 K. The melts were cooled under a load, which was chosen to bring six trial glasses near their measured densities. So fast a quench leaves more disorder than a real glass has, and the composition may really crystallise or unmix.", "cell": "Number 5 of 6. One cell's values scatter about the glass's.", "atoms_in_the_cell": {"Ga": 26, "Ge": 20, "Se": 54}, "structure": {"method": "A learned potential's quench, last relaxed in r²SCAN+rVV10 by our DFT code.", "cubic_cell_side_angstrom": 13.721, "positions_angstrom": {"Ga": [[0.87, 9.44, 1.38], [9.76, 4.59, 6.03], [6.6, 12.25, 5.55], [4.68, 4.47, 9.25], [11.24, 11.31, 2.23], [10.13, 12.36, 5.37], [6.68, 3.1, 1.99], [2.95, 9.58, 12.07], [6.6, 1.57, 10.8], [10.47, 4.3, 2.16], [6.06, 9.39, 5.66], [10.28, 0.53, 1.65], [8.81, 0.87, 7.31], [7.2, 6.22, 3.7], [2.57, 5.03, 7.24], [12.75, 10.32, 12.52], [1.66, 8.92, 5.88], [13.04, 5.42, 7.01], [8.68, 4.26, 9.0], [13.19, 2.33, 0.38], [9.98, 8.32, 11.08], [11.31, 4.81, 11.74], [4.02, 0.88, 3.92], [7.89, 6.03, 13.63], [2.88, 2.74, 1.7], [4.71, 12.1, 11.59]], "Ge": [[0.05, 5.58, 0.67], [4.81, 10.73, 1.49], [9.17, 11.79, 12.46], [2.87, 12.29, 6.09], [2.5, 1.85, 9.53], [1.85, 5.87, 10.48], [10.94, 9.53, 7.53], [2.2, 7.54, 3.92], [4.91, 8.15, 1.16], [1.28, 12.66, 10.62], [9.74, 0.47, 11.0], [0.67, 1.27, 4.21], [9.24, 9.98, 5.54], [3.99, 6.15, 2.62], [12.48, 1.81, 8.18], [11.62, 7.15, 8.07], [1.22, 12.59, 7.96], [12.27, 8.41, 4.74], [6.14, 9.03, 10.75], [13.23, 10.65, 7.66]], "Se": [[9.07, 2.39, 2.6], [2.18, 12.95, 3.81], [5.04, 1.26, 1.73], [10.94, 13.49, 7.5], [9.09, 12.16, 1.26], [0.78, 1.04, 6.86], [10.31, 5.65, 0.15], [2.59, 5.0, 0.82], [10.51, 9.3, 3.27], [7.7, 0.04, 9.27], [9.57, 9.98, 9.44], [13.3, 11.45, 0.93], [11.87, 3.52, 6.04], [11.62, 13.3, 3.58], [13.6, 10.51, 5.09], [2.74, 9.93, 2.75], [4.28, 3.42, 7.18], [1.43, 1.1, 0.81], [3.82, 10.47, 10.0], [3.12, 11.59, 13.38], [11.57, 0.76, 13.41], [10.5, 9.52, 13.1], [9.25, 6.29, 7.75], [7.38, 7.65, 1.68], [6.3, 4.28, 13.72], [10.48, 3.23, 10.15], [0.77, 8.6, 8.11], [8.06, 1.15, 12.63], [7.0, 10.8, 7.39], [5.96, 7.07, 5.57], [2.73, 2.89, 4.15], [4.57, 7.76, 12.4], [0.68, 4.35, 8.76], [3.69, 6.66, 8.76], [11.92, 6.95, 10.55], [4.41, 0.75, 11.35], [0.3, 1.19, 10.56], [8.05, 3.13, 6.94], [3.72, 10.1, 6.42], [13.72, 7.62, 2.77], [9.71, 5.87, 3.96], [6.74, 4.02, 10.41], [7.98, 7.04, 11.44], [3.2, 3.81, 11.09], [8.21, 0.19, 5.04], [12.77, 11.53, 10.52], [4.79, 0.1, 6.12], [6.75, 10.9, 12.47], [6.64, 10.67, 3.74], [13.51, 4.01, 12.34], [1.13, 5.51, 5.4], [0.8, 8.55, 12.78], [12.82, 3.79, 2.36], [6.23, 4.08, 4.05]]}}, "density": {"method": "The volume that VASP's r²SCAN+rVV10 gave after the learned potential's quench.", "known_error": "It was about 4% under the measured density in 32 chalcogenide glasses and films.", "g_per_cm3": 4.84}, "thermal_conductivity": {"method": "Calculated by the harmonic theory of Allen and Feldman, in r²SCAN+rVV10 without spin, by our plane-wave PAW DFT code. That relaxed the cell's atoms again at its volume, to 0.003 eV/Å, and found its force constants by perturbation theory, at 420 eV and Γ. They were interpolated to 4×4×4 wavevectors, with the long-ranged forces of the Born charges. A mode's diffusivity sums its couplings to the others by the heat flux, and we gave that sum's delta function a Gaussian's standard deviation of 0.46 meV, which is four spacings of the lower half of the modes. The modes have Bose–Einstein statistics, and the structure is frozen at every temperature. Anharmonicity, the long free paths of sound waves, any electrons' heat and a film's interfaces are left out.", "known_error": "It usually reads low, and it failed its check on changes. For about 35 chalcogenide glasses and films at room temperature, it gave a median of about 0.75 of the measured value, and 0.6 to 1.15 for eight in ten. Most bulk selenides read about 0.7, as did Ge₂Sb₂Te₅, the best-measured film, while one laboratory's films and two Te-rich glasses mostly read high. It followed the changes among bulk Ge–Ga–Se glasses, but among like tellurides it did worse than assuming none. Other temperatures are unchecked, and many such glasses soften or crystallise below 600 K.", "at_300_k_w_per_m_k": 0.229, "along_x_y_and_z_at_300_k_w_per_m_k": [0.254, 0.22, 0.213], "by_temperature_w_per_m_k": {"100 K": 0.196, "150 K": 0.214, "200 K": 0.222, "250 K": 0.226, "300 K": 0.229, "400 K": 0.231, "500 K": 0.232, "600 K": 0.233}}, "dielectric_response": {"method": "Perturbation theory in r²SCAN+rVV10 by our DFT code, on one shifted k-point, with the ions' part from the harmonic modes at Γ. One soft mode can dominate that part in a cell.", "known_error": "These weren't checked against measurements, and defect levels in a quenched cell's gap can inflate them. In 99 chalcogenide cells the electronic constant was a median 6% above that of a method in VASP, and the static one 9%.", "electronic_dielectric_constant": 8.89, "static_dielectric_constant": 17.5, "mean_born_charges_e": {"Ga": 2.51, "Ge": 2.07, "Se": -1.98}}, "run_times": ["r²SCAN+rVV10 relaxation, perturbation theory with a field and Allen–Feldman sums in our DFT code (100 atoms): 3,034 s on 16 vCPUs (AMD EPYC)."]}